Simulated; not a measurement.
{"formula": "ErOs2", "space_group": "P6_3/mmc", "property": "surface energy and work function", "of": {"face": "(1 0 -1 1)", "termination": "half a plane of Os, with ErOs at 0.39 Å beneath it as cut"}, "method": {"name": "r²SCAN on a slab", "program": "our DFT code", "known_error": "In our r²SCAN tests, work functions were 0.2 eV too low on average and up to 0.7 (37 faces of 16 crystals), and five elements' mean surface energies within 21% of measurement; compounds' are untested."}, "notes": ["The surface stress is rough: in our test on one face of a metal, it went from 0.8 to 1.9 N/m with the mesh and the thickness.", "The cut leaves half of one plane on each side, and a face that ends in a whole plane can have very different values.", "The slab is bare and stoichiometric. A learned potential (PET-OMat) chose its cut and starting positions, from which r²SCAN relaxed it. A reconstruction may have been missed, and no other thickness was tried.", "The values leave out spin–orbit coupling.", "The remaining notes are on the crystal's structure and ground state.", "Er is calculated as trivalent, with its 4f electrons held in the core, so their moment and levels are left out. Its PAW file is pslibrary's, regenerated with an added f projector that was set by agreement with VASP.", "The ground state's values with spin–orbit coupling are our DFT code's without it, plus the changes that VASP finds in r²SCAN, since our DFT code can't add it with our PAW files that hold 4f electrons in the core."], "values": {"surface_energy_J_per_m2": 2.39, "work_function_eV": 3.39, "tensile_surface_stress_averaged_over_directions_N_per_m": 2.8, "outer_atoms_move_out_from_slab_middle_A": {"Os": -0.33}}, "structure": {"cell": {"a": 5.255, "c": 8.803}, "sites": [["Er", "4f", "1/3", "2/3", 0.0657], ["Os", "2a", 0, 0, 0], ["Os", "6h", 0.8281, 0.6562, 0.25]], "relaxed_in": "r²SCAN", "starting_structure": "a calculated one from the Materials Project", "slab": {"atoms": 72, "thickness_A": 12.1, "surface_cell": {"a": 10.25, "b": 10.51, "gamma": 104.8}}}, "ground_state": {"method": "r²SCAN", "program": "our DFT code", "energy_above_hull_meV_per_atom": 0, "magnetic_order_without_4f_moments": "none"}, "notes_on_the_results": {"notes": ["The cut breaks 32.6 Er–Os (3.09 Å), 17.3 Os–Os (2.70 to 2.71 Å) and 9.6 Er–Er (3.24 to 3.25 Å) bonds per nm², for the two new faces together.", "Another cut of this face gives 2.42 J/m², as the mean of its two sides."]}, "run_times": {"this_property": ["The learned potential PET-OMat, first guess at the structure, which DFT may not use (12 atoms): 9 s on 4 vCPUs (AMD EPYC).", "The learned potential PET-OMat, screening and relaxations of candidate slabs, 4 runs (at most 112 atoms): from 42 s (1 face) to 3.1 min (12 faces) on 16 vCPUs (AMD EPYC), summing to 6.7 min.", "Our DFT code, r²SCAN relaxation in a fixed cell, 5 runs (cell with vacuum): from 17 s (24 atoms, 49 k-points, 6 steps) to 4.3 min (72 atoms, 16 k-points, 6 steps) on 16 vCPUs, summing to 7.8 min.", "Our DFT code, r²SCAN single point, 9 runs: from 33 s (36 atoms, 77 k-points, cell with vacuum) to 7.8 min (36 atoms, 66 k-points, cell with vacuum) on 16 vCPUs, summing to 20 min.", "Our DFT code, r²SCAN single point (12 atoms, 968 k-points): 32 s on 4 vCPUs (Intel Xeon).", "Together these used 9.3 vCPU-hours.", "These runs were for 5 cuts of its faces together."]}}